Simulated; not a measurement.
{"material": "amorphous SiZrO₄ on InGaSb₂", "family": "amorphous insulators on silicon, germanium and other cubic channels", "design": {"channel": "InGaSb2", "host": "Si", "guest": "Zr", "share": 0.5, "nitrogen": 0}, "what": "one periodic stack of amorphous SiZrO₄ and InGaSb₂(001), with two interfaces", "formula": "Ga24In24Zr29O128Sb40Si29", "method": "A stack is periodic, with two abrupt interfaces on InGaSb₂(001), and has no native oxide, interlayer, hydrogen or fixed charge. Both of the channel's faces end in Ga and In. The insulator has just enough extra anions to take the electrons of the faces' cut bonds. The channel is an unstrained, ordered cell of eight atoms, and not a random alloy. The insulator was melted and quenched between the faces by the learned potential PET-MAD, with every mass set to 25 u, under restraints that keep the channel whole, its back bonds free of anions, the anions apart and the film unpolarised. Then r²SCAN relaxed it for up to about eight steps at one k-point, with the channel's inner planes held, and lined up the two sides by the potentials at their atoms. The insulator's edges are medians over 6 cells of the glass alone, which PET-MAD quenched and r²SCAN relaxed. They are from PBE0 with 1/ε∞ of exact exchange, in one snapshot of PET-MAD's zero-point and 300 K vibrations. The channel's edges are HSE06's at r²SCAN's lattice, with the valence edge raised as spin–orbit coupling raises r²SCAN's. The code is our DFT code, but for the channel's lattice and spin–orbit shift and the glass's ε∞, which are VASP's.", "check_against_measurements": {"summary": "This method failed its check, against internal photoemission from one group on 12 channels and photoemission from seven groups on silicon. Between channels, a change in the insulator's conduction edge over the channel's valence edge was 0.68 eV off (root mean square), where 0.5 was allowed and predicting no change gives 0.70. A change of insulator was 0.69 eV off for electrons, against 0.64, and 0.87 for holes, against 0.92. Without silica, both were about twice as far off as predicting no change. Against internal photoemission, the conduction edges of insulators other than silica lay 0.5 eV too low on silicon, on average, and 0.5 eV too high on germanium. Barriers for holes were 0.7 eV too high on average, and Al₂O₃'s and HfO₂'s on silicon 0.9 to 2.3 eV too high. Nine of the alloy channels weren't compared, SiGe among them. The channel's gap, which the barrier for electrons subtracts, is unchecked, as are the density, the permittivity and the bonds.", "properties": {}}, "caveats": ["The potential feels no long-range field, and it sets where the ions near the interface end up, and so the interface's dipole. Melting eight pairs again in r²SCAN moved their mean barriers by up to 0.7 eV, and the standard errors leave that out.", "A stack has a gap if r²SCAN gives it over 0.3 eV at its one k-point. The others are averaged in, and the mean is unsound if they are the majority.", "By our own rule, a cell is partly crystallised if its cations' strongest Bragg peak is over half a perfect crystal's. Glassy ones have 0.15 to 0.4 of it, and some lie between.", "The hybrid's gaps of these glasses can miss those of real films by about 2 eV either way. Silica's is 9.9 eV against a measured 8.9 (Afanas'ev and Stesmans, 2000)."], "caution": "Some of these results are doubtful; see the notes after them.", "this_stack": {"electron_barrier_ev": 3.034, "hole_barrier_ev": 4.152, "r2scan_gap_at_one_k_point_ev": 0.974}, "mean_of_all_stacks": {"electron_barrier_ev": 3.239, "hole_barrier_ev": 3.949, "percent_with_a_gap": 100.0}, "partly_crystallised": false, "strongest_bragg_peak_of_the_cations": 0.155, "mean_atom_of_the_channel_faces": {"bonds_to_insulator_anions": 2.25, "bonds_to_insulator_cations": 0.125, "bonds_along_the_face": 0.0, "share_with_under_four_bonds": 0.0}, "largest_force_left_ev_angstrom": 0.03, "quench_ps": 13.8, "structure_from_learned_potential": {"lattice_angstrom": [[12.697, 0.0, 0.0], [0.0, 12.697, 0.0], [0.0, 0.0, 34.219]], "sites_fractional": [["Ga", 0.0459, 0.0266, 0.4586], ["In", 0.269, 0.2259, 0.4553], ["Ga", 0.9875, 0.4797, 0.452], ["In", 0.2861, 0.7829, 0.46], ["Ga", 0.4714, 0.0046, 0.4877], ["In", 0.7706, 0.2627, 0.4649], ["Ga", 0.4829, 0.4546, 0.4593], ["In", 0.7738, 0.7686, 0.474], ["Sb", 0.1252, 0.3617, 0.4152], ["Sb", 0.4163, 0.107, 0.4172], ["Sb", 0.1195, 0.869, 0.4148], ["Sb", 0.4016, 0.6272, 0.4199], ["Sb", 0.6252, 0.3654, 0.4148], ["Sb", 0.8916, 0.124, 0.4195], ["Sb", 0.6152, 0.8725, 0.4242], ["Sb", 0.8779, 0.6301, 0.4182], ["Ga", 0.9988, 0.2484, 0.3702], ["In", 0.2562, 0.0017, 0.3722], ["Ga", 0.997, 0.7471, 0.3704], ["In", 0.2564, 0.5069, 0.3739], ["Ga", 0.5027, 0.249, 0.3697], ["In", 0.7434, 0.9905, 0.3744], ["Ga", 0.5143, 0.7581, 0.3723], ["In", 0.7503, 0.5037, 0.3708], ["Sb", 0.1164, 0.125, 0.3247], ["Sb", 0.3836, 0.375, 0.3247], ["Sb", 0.1164, 0.625, 0.3247], ["Sb", 0.3836, 0.875, 0.3247], ["Sb", 0.6164, 0.125, 0.3247], ["Sb", 0.8836, 0.375, 0.3247], ["Sb", 0.6164, 0.625, 0.3247], ["Sb", 0.8836, 0.875, 0.3247], ["Ga", 0.0, 0.0, 0.2783], ["In", 0.25, 0.25, 0.2783], ["Ga", 0.0, 0.5, 0.2783], ["In", 0.25, 0.75, 0.2783], ["Ga", 0.5, 0.0, 0.2783], ["In", 0.75, 0.25, 0.2783], ["Ga", 0.5, 0.5, 0.2783], ["In", 0.75, 0.75, 0.2783], ["Sb", 0.1164, 0.375, 0.2319], ["Sb", 0.3836, 0.125, 0.2319], ["Sb", 0.1164, 0.875, 0.2319], ["Sb", 0.3836, 0.625, 0.2319], ["Sb", 0.6164, 0.375, 0.2319], ["Sb", 0.8836, 0.125, 0.2319], ["Sb", 0.6164, 0.875, 0.2319], ["Sb", 0.8836, 0.625, 0.2319], ["Ga", 0.0, 0.25, 0.1855], ["In", 0.25, 0.0, 0.1855], ["Ga", 0.0, 0.75, 0.1855], ["In", 0.25, 0.5, 0.1855], ["Ga", 0.5, 0.25, 0.1855], ["In", 0.75, 0.0, 0.1855], ["Ga", 0.5, 0.75, 0.1855], ["In", 0.75, 0.5, 0.1855], ["Sb", 0.1164, 0.125, 0.1392], ["Sb", 0.3836, 0.375, 0.1392], ["Sb", 0.1164, 0.625, 0.1392], ["Sb", 0.3836, 0.875, 0.1392], ["Sb", 0.6164, 0.125, 0.1392], ["Sb", 0.8836, 0.375, 0.1392], ["Sb", 0.6164, 0.625, 0.1392], ["Sb", 0.8836, 0.875, 0.1392], ["Ga", 0.996, 0.0047, 0.0945], ["In", 0.2424, 0.2588, 0.0899], ["Ga", 0.998, 0.5014, 0.0939], ["In", 0.2396, 0.7614, 0.0952], ["Ga", 0.494, 0.003, 0.0942], ["In", 0.7398, 0.2619, 0.0922], ["Ga", 0.4949, 0.5069, 0.0917], ["In", 0.7533, 0.7459, 0.0914], ["Sb", 0.1111, 0.3953, 0.044], ["Sb", 0.3816, 0.1259, 0.0464], ["Sb", 0.1221, 0.8957, 0.0488], ["Sb", 0.369, 0.6374, 0.0498], ["Sb", 0.6127, 0.3898, 0.0418], ["Sb", 0.8745, 0.1271, 0.0517], ["Sb", 0.6121, 0.8774, 0.0502], ["Sb", 0.8896, 0.6222, 0.0441], ["Ga", 0.9836, 0.2573, 0.0073], ["In", 0.2723, 0.988, 0.9932], ["Ga", 0.0098, 0.7652, 0.0063], ["In", 0.2098, 0.5683, 0.9972], ["Ga", 0.5088, 0.2429, 0.0008], ["In", 0.6987, 0.0436, 0.0101], ["Ga", 0.4786, 0.7745, 0.0053], ["In", 0.7925, 0.4637, 0.996], ["Si", 0.6815, 0.5234, 0.7552], ["Zr", 0.7244, 0.6673, 0.8352], ["O", 0.3044, 0.6599, 0.9496], ["O", 0.9069, 0.9973, 0.8105], ["Si", 0.3318, 0.154, 0.5527], ["O", 0.9864, 0.1547, 0.7418], ["O", 0.0259, 0.4536, 0.6769], ["O", 0.39, 0.4938, 0.681], ["Zr", 0.2168, 0.1013, 0.8482], ["Zr", 0.69, 0.1159, 0.9222], ["O", 0.6355, 0.2072, 0.7726], ["O", 0.2175, 0.0998, 0.5585], ["O", 0.1561, 0.7886, 0.7415], ["O", 0.3489, 0.9231, 0.4808], ["O", 0.0341, 0.9779, 0.5108], ["O", 0.1333, 0.9214, 0.5944], ["O", 0.0713, 0.3109, 0.7805], ["O", 0.1122, 0.0451, 0.8008], ["O", 0.8037, 0.5529, 0.864], ["Zr", 0.2219, 0.9848, 0.5187], ["O", 0.9175, 0.7746, 0.7761], ["O", 0.522, 0.7956, 0.5994], ["O", 0.4424, 0.9174, 0.8991], ["Zr", 0.0251, 0.5959, 0.6451], ["Si", 0.6953, 0.2964, 0.7977], ["Si", 0.8985, 0.4556, 0.5202], ["O", 0.8564, 0.5675, 0.6503], ["O", 0.5108, 0.1833, 0.6527], ["O", 0.7299, 0.0296, 0.7496], ["Zr", 0.8305, 0.9215, 0.7696], ["Zr", 0.3751, 0.1964, 0.9081], ["O", 0.7351, 0.781, 0.6432], ["O", 0.3734, 0.4568, 0.5693], ["O", 0.8474, 0.1132, 0.6558], ["Si", 0.8553, 0.312, 0.9292], ["O", 0.3947, 0.2932, 0.9679], ["O", 0.5631, 0.6749, 0.6829], ["Zr", 0.0493, 0.833, 0.6978], ["Si", 0.9793, 0.7584, 0.8179], ["O", 0.3816, 0.1981, 0.5923], ["Si", 0.8879, 0.9379, 0.9521], ["O", 0.5922, 0.5875, 0.8377], ["Si", 0.342, 0.3973, 0.946], ["O", 0.4463, 0.5996, 0.609], ["Si", 0.6194, 0.0878, 0.7583], ["O", 0.6608, 0.7791, 0.8704], ["Zr", 0.8987, 0.2053, 0.6143], ["Si", 0.1698, 0.8257, 0.6232], ["O", 0.5573, 0.0204, 0.7931], ["O", 0.2069, 0.9001, 0.9494], ["Si", 0.6126, 0.3232, 0.8849], ["O", 0.3801, 0.0355, 0.6774], ["O", 0.0058, 0.5217, 0.5058], ["O", 0.1787, 0.0819, 0.4743], ["O", 0.8886, 0.7489, 0.8527], ["O", 0.8084, 0.5325, 0.536], ["O", 0.5463, 0.4322, 0.8861], ["O", 0.9072, 0.8514, 0.9861], ["O", 0.5782, 0.2149, 0.5794], ["O", 0.2942, 0.0608, 0.7587], ["O", 0.7505, 0.6105, 0.7789], ["O", 0.4953, 0.4436, 0.5131], ["O", 0.2465, 0.7537, 0.5976], ["O", 0.2325, 0.4382, 0.8013], ["Zr", 0.983, 0.609, 0.7548], ["O", 0.3883, 0.7212, 0.5462], ["Zr", 0.3393, 0.4698, 0.6277], ["Zr", 0.0282, 0.148, 0.9213], ["O", 0.0531, 0.0492, 0.8681], ["O", 0.6054, 0.011, 0.5044], ["O", 0.4849, 0.3709, 0.6185], ["O", 0.2532, 0.6465, 0.7996], ["O", 0.3288, 0.2458, 0.5188], ["O", 0.2188, 0.4397, 0.9532], ["O", 0.5573, 0.5476, 0.7524], ["O", 0.0736, 0.1983, 0.9725], ["Zr", 0.1002, 0.5156, 0.5599], ["O", 0.3859, 0.0538, 0.5303], ["Si", 0.9239, 0.9157, 0.5251], ["O", 0.7806, 0.0082, 0.9584], ["Zr", 0.6235, 0.9075, 0.8445], ["O", 0.8168, 0.9868, 0.5172], ["O", 0.122, 0.3339, 0.8546], ["O", 0.5674, 0.6274, 0.5518], ["O", 0.2072, 0.5373, 0.868], ["O", 0.9957, 0.093, 0.5926], ["Zr", 0.4031, 0.9748, 0.7889], ["Si", 0.0246, 0.9863, 0.8278], ["Zr", 0.8615, 0.4312, 0.6886], ["O", 0.0508, 0.86, 0.8288], ["O", 0.1319, 0.5857, 0.7419], ["O", 0.8626, 0.3155, 0.9794], ["Si", 0.3679, 0.87, 0.8642], ["O", 0.8654, 0.8738, 0.9115], ["O", 0.6956, 0.4065, 0.774], ["O", 0.7855, 0.2042, 0.5762], ["Zr", 0.3206, 0.4038, 0.5199], ["O", 0.0318, 0.2104, 0.6586], ["O", 0.5378, 0.0904, 0.722], ["Si", 0.6951, 0.9469, 0.5289], ["Si", 0.4817, 0.6911, 0.5776], ["O", 0.6818, 0.967, 0.5756], ["O", 0.3966, 0.5194, 0.8352], ["O", 0.1316, 0.0246, 0.7112], ["O", 0.228, 0.2202, 0.8061], ["O", 0.2916, 0.7818, 0.8803], ["Zr", 0.92, 0.2957, 0.7624], ["O", 0.6306, 0.1767, 0.9814], ["O", 0.1734, 0.3948, 0.5386], ["O", 0.2161, 0.8169, 0.5225], ["Zr", 0.19, 0.7661, 0.9263], ["Si", 0.1666, 0.3336, 0.8107], ["Si", 0.425, 0.6181, 0.9419], ["Zr", 0.9669, 0.0766, 0.6891], ["O", 0.2027, 0.1592, 0.9025], ["O", 0.1929, 0.2627, 0.7174], ["O", 0.934, 0.3897, 0.5588], ["O", 0.0451, 0.7661, 0.9035], ["O", 0.7308, 0.5229, 0.7094], ["O", 0.4208, 0.8922, 0.9785], ["O", 0.688, 0.822, 0.5207], ["O", 0.545, 0.224, 0.9034], ["Si", 0.4622, 0.968, 0.9422], ["O", 0.6784, 0.249, 0.5119], ["O", 0.9389, 0.901, 0.5727], ["O", 0.868, 0.6644, 0.9231], ["O", 0.6736, 0.5478, 0.6139], ["Zr", 0.1221, 0.4327, 0.8986], ["O", 0.9327, 0.929, 0.7206], ["Si", 0.013, 0.971, 0.6017], ["Zr", 0.283, 0.9561, 0.7094], ["O", 0.2078, 0.6164, 0.5391], ["O", 0.5751, 0.9831, 0.6576], ["Zr", 0.4562, 0.6005, 0.713], ["O", 0.4192, 0.4942, 0.9567], ["O", 0.7184, 0.8484, 0.802], ["Si", 0.8756, 0.5477, 0.9025], ["O", 0.0289, 0.6442, 0.8101], ["O", 0.0722, 0.7528, 0.6399], ["O", 0.97, 0.5733, 0.5914], ["Si", 0.4989, 0.5372, 0.8629], ["Zr", 0.1508, 0.1484, 0.7537], ["O", 0.6836, 0.3867, 0.5705], ["O", 0.9244, 0.4621, 0.7475], ["O", 0.8435, 0.2932, 0.7126], ["O", 0.0021, 0.9496, 0.6495], ["O", 0.7222, 0.3044, 0.911], ["O", 0.9777, 0.6895, 0.7016], ["Si", 0.2188, 0.6756, 0.754], ["O", 0.3851, 0.883, 0.7453], ["O", 0.2949, 0.9551, 0.8385], ["O", 0.8318, 0.456, 0.9328], ["Si", 0.9198, 0.7644, 0.8999], ["O", 0.3715, 0.1355, 0.8568], ["O", 0.9868, 0.0149, 0.9468], ["O", 0.4615, 0.8586, 0.8306], ["Si", 0.2626, 0.7264, 0.5513], ["O", 0.211, 0.8639, 0.6659], ["O", 0.1098, 0.6896, 0.9771], ["O", 0.343, 0.401, 0.4612], ["O", 0.6394, 0.3037, 0.8396], ["O", 0.9158, 0.8101, 0.4997], ["Si", 0.5028, 0.0734, 0.6765], ["O", 0.326, 0.6726, 0.7293], ["O", 0.3811, 0.0689, 0.9465], ["O", 0.8526, 0.362, 0.6332], ["Si", 0.4903, 0.2438, 0.6119], ["Zr", 0.6353, 0.8838, 0.6199], ["O", 0.5815, 0.0033, 0.9451], ["O", 0.8554, 0.1778, 0.9225], ["Zr", 0.5452, 0.482, 0.5703], ["O", 0.8184, 0.265, 0.8037], ["O", 0.1616, 0.5364, 0.6176], ["O", 0.5113, 0.6822, 0.9667], ["O", 0.328, 0.3504, 0.9023], ["Si", 0.2718, 0.5412, 0.8267], ["O", 0.9804, 0.3187, 0.9133], ["O", 0.6779, 0.0337, 0.874], ["Zr", 0.8177, 0.4854, 0.5941], ["O", 0.4603, 0.6174, 0.8969], ["O", 0.2492, 0.3447, 0.6376], ["Zr", 0.7002, 0.6375, 0.6598], ["Si", 0.6834, 0.2607, 0.5581], ["O", 0.8773, 0.3926, 0.4789], ["Zr", 0.1311, 0.3252, 0.6717], ["O", 0.0002, 0.5258, 0.8968]]}, "structure_after_r2scan": {"lattice_angstrom": [[12.697, 0.0, 0.0], [0.0, 12.697, 0.0], [0.0, 0.0, 34.219]], "sites_fractional": [["Ga", 0.0398, 0.0238, 0.4564], ["In", 0.2597, 0.2267, 0.4531], ["Ga", 0.9833, 0.4741, 0.4528], ["In", 0.2836, 0.7845, 0.4583], ["Ga", 0.4675, 0.0037, 0.487], ["In", 0.7638, 0.258, 0.4634], ["Ga", 0.4838, 0.4549, 0.4596], ["In", 0.769, 0.7664, 0.4727], ["Sb", 0.1202, 0.3621, 0.4144], ["Sb", 0.414, 0.1124, 0.418], ["Sb", 0.1177, 0.8675, 0.4136], ["Sb", 0.4015, 0.6279, 0.4208], ["Sb", 0.6232, 0.3654, 0.4142], ["Sb", 0.8873, 0.1227, 0.4186], ["Sb", 0.6128, 0.8687, 0.4237], ["Sb", 0.8791, 0.6282, 0.4195], ["Ga", 0.9957, 0.2462, 0.3694], ["In", 0.2571, 0.0027, 0.3725], ["Ga", 0.9953, 0.7447, 0.3698], ["In", 0.2563, 0.5069, 0.3742], ["Ga", 0.5016, 0.2489, 0.3691], ["In", 0.7417, 0.9889, 0.3742], ["Ga", 0.5122, 0.7563, 0.3713], ["In", 0.751, 0.5042, 0.371], ["Sb", 0.1164, 0.125, 0.3247], ["Sb", 0.3836, 0.375, 0.3247], ["Sb", 0.1164, 0.625, 0.3247], ["Sb", 0.3836, 0.875, 0.3247], ["Sb", 0.6164, 0.125, 0.3247], ["Sb", 0.8836, 0.375, 0.3247], ["Sb", 0.6164, 0.625, 0.3247], ["Sb", 0.8836, 0.875, 0.3247], ["Ga", 0.0, 0.0, 0.2783], ["In", 0.25, 0.25, 0.2783], ["Ga", 0.0, 0.5, 0.2783], ["In", 0.25, 0.75, 0.2783], ["Ga", 0.5, 0.0, 0.2783], ["In", 0.75, 0.25, 0.2783], ["Ga", 0.5, 0.5, 0.2783], ["In", 0.75, 0.75, 0.2783], ["Sb", 0.1164, 0.375, 0.2319], ["Sb", 0.3836, 0.125, 0.2319], ["Sb", 0.1164, 0.875, 0.2319], ["Sb", 0.3836, 0.625, 0.2319], ["Sb", 0.6164, 0.375, 0.2319], ["Sb", 0.8836, 0.125, 0.2319], ["Sb", 0.6164, 0.875, 0.2319], ["Sb", 0.8836, 0.625, 0.2319], ["Ga", 0.0, 0.25, 0.1855], ["In", 0.25, 0.0, 0.1855], ["Ga", 0.0, 0.75, 0.1855], ["In", 0.25, 0.5, 0.1855], ["Ga", 0.5, 0.25, 0.1855], ["In", 0.75, 0.0, 0.1855], ["Ga", 0.5, 0.75, 0.1855], ["In", 0.75, 0.5, 0.1855], ["Sb", 0.1164, 0.125, 0.1392], ["Sb", 0.3836, 0.375, 0.1392], ["Sb", 0.1164, 0.625, 0.1392], ["Sb", 0.3836, 0.875, 0.1392], ["Sb", 0.6164, 0.125, 0.1392], ["Sb", 0.8836, 0.375, 0.1392], ["Sb", 0.6164, 0.625, 0.1392], ["Sb", 0.8836, 0.875, 0.1392], ["Ga", 0.9962, 0.0041, 0.094], ["In", 0.2448, 0.2567, 0.0896], ["Ga", 0.9987, 0.5008, 0.0935], ["In", 0.2407, 0.7603, 0.0947], ["Ga", 0.4942, 0.0024, 0.0939], ["In", 0.7416, 0.2605, 0.092], ["Ga", 0.4955, 0.5061, 0.0915], ["In", 0.7533, 0.7458, 0.0913], ["Sb", 0.1124, 0.3936, 0.0431], ["Sb", 0.3806, 0.1221, 0.0447], ["Sb", 0.1204, 0.8927, 0.0475], ["Sb", 0.37, 0.6351, 0.0487], ["Sb", 0.6123, 0.3877, 0.0407], ["Sb", 0.8751, 0.1259, 0.0499], ["Sb", 0.6113, 0.8759, 0.0493], ["Sb", 0.8887, 0.6208, 0.0432], ["Ga", 0.9847, 0.257, 0.006], ["In", 0.2703, 0.9827, 0.9923], ["Ga", 0.0098, 0.7601, 0.0047], ["In", 0.2111, 0.5649, 0.9962], ["Ga", 0.509, 0.2393, 0.9999], ["In", 0.7007, 0.0408, 0.009], ["Ga", 0.4792, 0.7716, 0.0043], ["In", 0.7903, 0.4627, 0.9956], ["Si", 0.6791, 0.5184, 0.7538], ["Zr", 0.7245, 0.6658, 0.8336], ["O", 0.3053, 0.6564, 0.9483], ["O", 0.9066, 0.9938, 0.8092], ["Si", 0.3271, 0.1465, 0.5529], ["O", 0.9865, 0.154, 0.7409], ["O", 0.0255, 0.449, 0.674], ["O", 0.379, 0.4928, 0.6793], ["Zr", 0.217, 0.0997, 0.8472], ["Zr", 0.6894, 0.1133, 0.9216], ["O", 0.6394, 0.2043, 0.7711], ["O", 0.2103, 0.0974, 0.5562], ["O", 0.1551, 0.7854, 0.7403], ["O", 0.3428, 0.929, 0.4766], ["O", 0.0286, 0.9768, 0.5087], ["O", 0.127, 0.9219, 0.594], ["O", 0.076, 0.3104, 0.7775], ["O", 0.1118, 0.0442, 0.7997], ["O", 0.8042, 0.5503, 0.8617], ["Zr", 0.2167, 0.9871, 0.5152], ["O", 0.9185, 0.7708, 0.7747], ["O", 0.5213, 0.7948, 0.5983], ["O", 0.4405, 0.9157, 0.898], ["Zr", 0.0245, 0.5914, 0.6431], ["Si", 0.6978, 0.293, 0.7968], ["Si", 0.892, 0.4397, 0.5206], ["O", 0.8549, 0.5642, 0.6487], ["O", 0.5077, 0.1814, 0.6512], ["O", 0.7294, 0.025, 0.7475], ["Zr", 0.8297, 0.9172, 0.7684], ["Zr", 0.3753, 0.1936, 0.907], ["O", 0.7325, 0.7771, 0.6431], ["O", 0.369, 0.4657, 0.5672], ["O", 0.8431, 0.1119, 0.6564], ["Si", 0.8544, 0.3115, 0.9283], ["O", 0.3943, 0.2898, 0.966], ["O", 0.5609, 0.6676, 0.6821], ["Zr", 0.0469, 0.8307, 0.6965], ["Si", 0.9808, 0.7562, 0.8166], ["O", 0.37, 0.1917, 0.5935], ["Si", 0.8885, 0.935, 0.9503], ["O", 0.5923, 0.5862, 0.8361], ["Si", 0.3425, 0.3943, 0.9442], ["O", 0.4416, 0.602, 0.6094], ["Si", 0.6202, 0.0851, 0.7569], ["O", 0.6614, 0.7762, 0.8694], ["Zr", 0.8888, 0.2019, 0.613], ["Si", 0.1656, 0.8264, 0.6223], ["O", 0.558, 0.0186, 0.7916], ["O", 0.2084, 0.8967, 0.9469], ["Si", 0.6128, 0.3209, 0.8834], ["O", 0.3786, 0.0319, 0.6768], ["O", 0.0018, 0.5047, 0.5078], ["O", 0.1704, 0.0855, 0.4715], ["O", 0.8896, 0.7463, 0.8508], ["O", 0.8067, 0.5236, 0.5361], ["O", 0.5477, 0.4304, 0.8844], ["O", 0.9086, 0.8466, 0.9833], ["O", 0.5603, 0.2151, 0.5754], ["O", 0.2945, 0.0597, 0.7576], ["O", 0.744, 0.6096, 0.7768], ["O", 0.4984, 0.4342, 0.5132], ["O", 0.247, 0.7595, 0.5968], ["O", 0.2355, 0.4361, 0.7999], ["Zr", 0.9863, 0.6069, 0.7535], ["O", 0.3869, 0.7235, 0.5454], ["Zr", 0.3295, 0.474, 0.6254], ["Zr", 0.0267, 0.1469, 0.9204], ["O", 0.0529, 0.0468, 0.867], ["O", 0.6007, 0.0082, 0.5048], ["O", 0.4733, 0.3685, 0.6169], ["O", 0.2541, 0.6441, 0.7985], ["O", 0.3293, 0.2362, 0.5182], ["O", 0.2192, 0.437, 0.9511], ["O", 0.5536, 0.5353, 0.7502], ["O", 0.0744, 0.1988, 0.9707], ["Zr", 0.1065, 0.5181, 0.5574], ["O", 0.3818, 0.0449, 0.5314], ["Si", 0.9203, 0.9133, 0.5234], ["O", 0.7806, 0.0042, 0.9566], ["Zr", 0.6235, 0.9048, 0.8441], ["O", 0.8126, 0.9838, 0.5157], ["O", 0.1195, 0.3337, 0.8526], ["O", 0.562, 0.6238, 0.5513], ["O", 0.2068, 0.5346, 0.8667], ["O", 0.9843, 0.089, 0.5907], ["Zr", 0.4027, 0.9747, 0.7884], ["Si", 0.0245, 0.9846, 0.8267], ["Zr", 0.8606, 0.4284, 0.6878], ["O", 0.0521, 0.8583, 0.8268], ["O", 0.1347, 0.5829, 0.7401], ["O", 0.8631, 0.3163, 0.9782], ["Si", 0.3671, 0.8673, 0.8632], ["O", 0.868, 0.8732, 0.909], ["O", 0.6996, 0.4028, 0.7728], ["O", 0.7656, 0.1917, 0.5801], ["Zr", 0.3271, 0.3928, 0.5193], ["O", 0.0282, 0.2055, 0.6564], ["O", 0.5379, 0.0904, 0.7207], ["Si", 0.6918, 0.9433, 0.5283], ["Si", 0.4784, 0.6902, 0.5771], ["O", 0.6817, 0.9634, 0.5751], ["O", 0.3975, 0.5181, 0.8341], ["O", 0.1297, 0.0219, 0.7109], ["O", 0.2288, 0.2187, 0.8049], ["O", 0.2927, 0.7764, 0.8783], ["Zr", 0.922, 0.2949, 0.7621], ["O", 0.6304, 0.1734, 0.9792], ["O", 0.1772, 0.3967, 0.5363], ["O", 0.2161, 0.8228, 0.5214], ["Zr", 0.1908, 0.7617, 0.9249], ["Si", 0.1681, 0.3323, 0.8093], ["Si", 0.426, 0.6152, 0.9409], ["Zr", 0.964, 0.0751, 0.6885], ["O", 0.2032, 0.1587, 0.9008], ["O", 0.1967, 0.2537, 0.714], ["O", 0.9104, 0.3645, 0.5582], ["O", 0.0459, 0.7625, 0.9013], ["O", 0.729, 0.5178, 0.7081], ["O", 0.4197, 0.8891, 0.9773], ["O", 0.6852, 0.8183, 0.5202], ["O", 0.5449, 0.2218, 0.9015], ["Si", 0.4608, 0.9655, 0.9414], ["O", 0.6783, 0.2427, 0.5119], ["O", 0.9353, 0.8957, 0.5709], ["O", 0.8665, 0.6632, 0.921], ["O", 0.6697, 0.5435, 0.6132], ["Zr", 0.1201, 0.4307, 0.8975], ["O", 0.9318, 0.9262, 0.7196], ["Si", 0.0056, 0.9681, 0.6006], ["Zr", 0.281, 0.9537, 0.7092], ["O", 0.2015, 0.6271, 0.5373], ["O", 0.5733, 0.9818, 0.6568], ["Zr", 0.4528, 0.5938, 0.7117], ["O", 0.4204, 0.4908, 0.9548], ["O", 0.718, 0.8446, 0.8012], ["Si", 0.8744, 0.546, 0.9008], ["O", 0.032, 0.6426, 0.8086], ["O", 0.0692, 0.7503, 0.6378], ["O", 0.972, 0.553, 0.5902], ["Si", 0.4998, 0.5357, 0.8618], ["Zr", 0.1511, 0.147, 0.7527], ["O", 0.6766, 0.3799, 0.5714], ["O", 0.9262, 0.4611, 0.7457], ["O", 0.846, 0.2913, 0.7123], ["O", 0.9946, 0.9474, 0.6484], ["O", 0.7222, 0.3027, 0.9094], ["O", 0.9792, 0.6854, 0.7], ["Si", 0.2196, 0.6739, 0.7531], ["O", 0.3838, 0.8821, 0.7452], ["O", 0.2935, 0.9517, 0.8374], ["O", 0.83, 0.4552, 0.9312], ["Si", 0.9207, 0.7623, 0.8982], ["O", 0.3716, 0.1316, 0.8553], ["O", 0.9867, 0.0136, 0.9456], ["O", 0.4617, 0.8581, 0.8297], ["Si", 0.2616, 0.7332, 0.5505], ["O", 0.2051, 0.8637, 0.6654], ["O", 0.1107, 0.6859, 0.9752], ["O", 0.3449, 0.3983, 0.4611], ["O", 0.6397, 0.3011, 0.8381], ["O", 0.9119, 0.8084, 0.4976], ["Si", 0.5006, 0.0719, 0.6757], ["O", 0.3268, 0.6736, 0.7283], ["O", 0.3805, 0.0667, 0.9453], ["O", 0.8465, 0.357, 0.6337], ["Si", 0.4797, 0.2416, 0.6108], ["Zr", 0.6344, 0.8818, 0.6195], ["O", 0.5805, 0.0002, 0.9437], ["O", 0.855, 0.1769, 0.9222], ["Zr", 0.5413, 0.4792, 0.5704], ["O", 0.8209, 0.2619, 0.8032], ["O", 0.1658, 0.5428, 0.616], ["O", 0.512, 0.68, 0.9654], ["O", 0.33, 0.3478, 0.9002], ["Si", 0.2727, 0.539, 0.8259], ["O", 0.9791, 0.3177, 0.9116], ["O", 0.6777, 0.0312, 0.8728], ["Zr", 0.8118, 0.4765, 0.5933], ["O", 0.4616, 0.6154, 0.8958], ["O", 0.2391, 0.3468, 0.6332], ["Zr", 0.6986, 0.6332, 0.659], ["Si", 0.6734, 0.2544, 0.5581], ["O", 0.8717, 0.3861, 0.4775], ["Zr", 0.1292, 0.3186, 0.6699], ["O", 0.9991, 0.5245, 0.895]]}, "definitions": "The barrier for holes is the channel's valence edge less the insulator's, and that for electrons is the insulator's conduction edge less the channel's. By our own rule, the glass's valence edge passes over one filled level for every 20 anions, which in oxides usually puts it 0.2 to 0.7 eV under the highest, and with nitrogen can put it further. Its conduction edge passes over up to as many empty levels that are spread over fewer than ten atoms.", "notes_on_the_results": {"caveats": ["The channel has next to no gap in this calculation, and any that the real one has would lower the barrier for electrons."]}, "run_times": ["r²SCAN and HSE06 on the channel's crystal in our DFT code (8 atoms): 296 s on 16 vCPUs (Intel Xeon).", "melt, quench and vibrations of the glass with PET-MAD, 6 runs (108 atoms): 3,154 to 3,234 s each on 4 vCPUs (AMD EPYC).", "r²SCAN relaxation of the glass in our DFT code, 6 runs (108 atoms): 109 to 678 s each on 16 vCPUs (AMD EPYC, Intel Xeon).", "levels of the glass in our DFT code, once with HSE06 and twice with dielectric-dependent PBE0, 6 runs (108 atoms): 219 to 726 s each on 16 vCPUs (AMD EPYC, Intel Xeon).", "melt and quench of the insulator on the channel with PET-MAD, 10 runs (274 atoms): 768 to 1,519 s each on 16 vCPUs (AMD EPYC, Intel Xeon).", "r²SCAN relaxation of the stack in our DFT code, 10 runs (274 atoms): 313 to 685 s each on 16 vCPUs (AMD EPYC, Intel Xeon)."]}